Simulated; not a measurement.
{"formula": "SrTeS2", "space_group": "C2/c", "property": "refractive index and optical absorption", "method": {"name": "r²SCAN+rVV10 by independent particles, moved to HSE06's gap, without excitons, local fields, phonons or spin–orbit coupling", "program": "dft", "known_error": "In our tests on 54 crystals with direct gaps over 1.2 eV, it missed the refractive index measured below the gap by 3% on average, while Abbe numbers were about a quarter too high, and absorption near the edge was often only half the measured."}, "notes": ["Local fields, which are strong in a molecule or a molecular ion, would lower the index most along its bonds, and can halve the birefringence. If p, d or f levels of Te form a band edge, spin–orbit coupling mixes them, which can brighten a weak or forbidden transition, though not one that parity forbids, and can shrink the spread between polarisations.", "The onsets share the error of HSE06's gap. In our tests on 150 semiconductors to which it gave 1 to 4 eV, HSE06 missed the measured gap by 0.3 eV on average, and was up to about 1 eV too narrow in ionic ones.", "Coordinates of k are in the reciprocal axes of the conventional cell.", "The remaining notes are on the crystal's structure and ground state.", "Without spin–orbit coupling, a narrow gap in r²SCAN+rVV10 of a compound of Sb, Te, Hg or Tl can be too wide as well as too narrow."], "structure": {"cell": {"a": 8.267, "b": 7.835, "c": 7.735, "beta": 116.31}, "sites": [["Sr", "4e", 0, 0.1553, 0.25], ["Te", "4e", 0, 0.6555, 0.25], ["S", "8f", 0.2536, 0.0473, 0.6568]], "relaxed_in": "r²SCAN+rVV10", "starting_structure": "a calculated one from the Alexandria database"}, "values": {"refractive_index_at_long_wavelengths": 2.72, "electronic_permittivity": 7.4, "refractive_index_at_589_nm": 2.96, "refractive_index_at_589_nm_by_polarisation": {"at 9° from c": 2.16, "along b": 3.36, "nearly perpendicular to the bc plane": 3.26}, "birefringence_at_long_wavelengths": 0.931, "birefringence_at_589_nm": 1.202, "abbe_number": null, "onset_of_direct_absorption_at_1_per_μm_eV": 1.61, "onset_above_band_gap_eV": 0.15, "onset_of_direct_absorption_at_10_per_μm_eV": 1.8, "direct_absorption_at_589_nm_per_μm": 25, "efficiency_of_an_ideal_solar_cell_0.5_μm_thick_by_direct_absorption_percent": 27.8}, "ground_state": {"method": "r²SCAN+rVV10", "program": "dft", "energy_above_hull_meV_per_atom": 67, "magnetic_order": "none"}, "notes_on_the_results": {"notes": ["Every transition is moved up by 0.57 eV, which makes the least direct gap 1.53 eV, as in HSE06. The band gap in HSE06 is 1.46 eV, and without phonons nothing is absorbed between the two.", "The transition across r²SCAN+rVV10's least direct gap, at a point near k = (1.01, 0, −0.14), is weak: its Kane energy 2|p|²/m is 0.33 eV, as a mean over polarisations. The first transition at that point whose mean Kane energy is 1 eV or more lies 0.17 eV higher.", "Some polarisation reaches 1 per μm at 1.54 eV, and at 1.87 eV all of them do, a spread of 0.33 eV. The first polarisation lies along b and the last nearly perpendicular to the ab plane, 90° apart.", "Up to 9 eV, the mean ε₂, smoothed by 0.1 eV, has peaks of 7.4 at 2.1 eV, 7.1 at 3.9 eV, 6.5 at 5.5 eV and 6.2 at 7.6 eV.", "Light of 589 nm lies above the direct gap, so the index there is the real part of a complex one, which we haven't tested and which can change fast with the wavelength. The mean index doesn't rise from 656 nm to 486, where it is 3.48 and 2.32, so it has no Abbe number.", "Sunlight (AM1.5G) offers 30.4 mA/cm² above the band gap of 1.46 eV, of which a film 500 nm thick on a mirror, with no reflection at its front, absorbs 26.0 by direct transitions. With only the radiative loss of a perfect absorber with that gap, a film's efficiency would be 27.8%."]}, "run_times": {"this_property": ["HSE06 single point with band energies (8 atoms, 72 k-points, bands at 6 k-points): 25 s on 16 vCPUs (AMD EPYC).", "r²SCAN+rVV10 single point with independent-particle optics, 2 runs (8 atoms, 144 k-points): 27 s (1 k-point for the optics, 23 empty bands) and 8.3 min (51 empty bands, k·p interpolation between the k-points) on 4 vCPUs (AMD EPYC).", "Together these used 42 vCPU-minutes."]}}